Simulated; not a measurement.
{"formula": "PbPtF6", "space_group": "R-3m", "property": "infrared spectrum", "method": {"name": "r²SCAN, from the harmonic vibrations at Γ and the Born charges", "program": "dft", "known_error": "In our tests of r²SCAN on 200 measured infrared and Raman lines of 41 crystals, half of the frequencies were within 1.6% and nine in ten within 7%, soft ones worst, but no intensity was compared with a measurement."}, "notes": ["By symmetry, the optical modes are 2A1g + 3Eg, seen in Raman spectra alone; 3A2u + 4Eu, seen in infrared spectra alone; and A1u + A2g, seen in neither.", "Only a few kinds of bond are examined in naming a mode's motion, so it may also stretch others.", "The lines are at their harmonic, transverse frequencies, and a negative one is imaginary. Stability away from Γ wasn't calculated. Intensities are areas, averaged over directions and for a mole of the formula as it's written. A relative one has the largest as 100, and is null where symmetry forbids the line. Brackets give the direction of the field that is absorbed. Only the main shares of the kinetic energy are given.", "The values leave out spin–orbit coupling.", "The remaining notes are on the crystal's structure and ground state.", "A real form can lie above another if it is made at high pressure or temperature. DFT can also misrank two forms, as r²SCAN puts rutile above anatase, and hcp Co above bcc.", "In our tests on compounds of Rh, Ir, Pd, Pt or Au with oxygen or a halogen, the gap in r²SCAN was typically 30 to 50% narrower than HSE06's, which may itself be too wide.", "With spin–orbit coupling a gap in r²SCAN is usually too narrow, so it needn't be nearer the real one than the gap without."], "caution": "Some of these results are doubtful; see the notes after them.", "structure": {"cell": {"a": 7.294, "c": 7.094}, "sites": [["Pb", "3a", 0, 0, 0], ["Pt", "3b", 0, 0, 0.5], ["F", "18h", 0.1184, 0.8816, 0.6743]], "relaxed_in": "r²SCAN", "starting_structure": "a calculated one from the Materials Project"}, "values": {"infrared_active_lines": 7, "strongest_line_cm-1": null, "as_calculated_for_the_unstable_structure": {"strongest_line_cm-1": 546, "its_intensity_km_per_mol": 953, "total_intensity_km_per_mol": 1946, "highest_polar_longitudinal_frequency_cm-1": 609, "lines": [{"frequency_cm-1": -65, "symmetry": "A2g", "relative_intensity": null, "raman_active": false, "kinetic_energy": "F 100%", "motion": "turns PtF₆ groups"}, {"frequency_cm-1": 16, "symmetry": "Eu (⊥ c)", "relative_intensity": 22, "raman_active": false, "kinetic_energy": "Pb 60%, Pt 25%, F 16%"}, {"frequency_cm-1": 77, "symmetry": "A2u (∥ c)", "relative_intensity": 14, "raman_active": false, "kinetic_energy": "Pb 60%, Pt 22%, F 19%"}, {"frequency_cm-1": 133, "symmetry": "Eg", "relative_intensity": null, "raman_active": true, "kinetic_energy": "F 100%", "motion": "turns PtF₆ groups"}, {"frequency_cm-1": 225, "symmetry": "Eu (⊥ c)", "relative_intensity": 5, "raman_active": false, "kinetic_energy": "F 87%", "motion": "bends PtF₆ groups"}, {"frequency_cm-1": 234, "symmetry": "A1g", "relative_intensity": null, "raman_active": true, "kinetic_energy": "F 100%", "motion": "bends PtF₆ groups"}, {"frequency_cm-1": 234, "symmetry": "Eg", "relative_intensity": null, "raman_active": true, "kinetic_energy": "F 100%", "motion": "bends PtF₆ groups"}, {"frequency_cm-1": 269, "symmetry": "A1u", "relative_intensity": null, "raman_active": false, "kinetic_energy": "F 100%", "motion": "bends PtF₆ groups"}, {"frequency_cm-1": 274, "symmetry": "Eu (⊥ c)", "relative_intensity": 0, "raman_active": false, "kinetic_energy": "F 94%", "motion": "bends PtF₆ groups"}, {"frequency_cm-1": 291, "symmetry": "A2u (∥ c)", "relative_intensity": 8, "raman_active": false, "kinetic_energy": "F 82%, Pt 18%", "motion": "bends PtF₆ groups"}, {"frequency_cm-1": 544, "symmetry": "A2u (∥ c)", "relative_intensity": 55, "raman_active": false, "kinetic_energy": "F 77%, Pt 23%", "motion": "stretches Pt–F antisymmetrically"}, {"frequency_cm-1": 546, "symmetry": "Eu (⊥ c)", "relative_intensity": 100, "raman_active": false, "kinetic_energy": "F 81%, Pt 19%", "motion": "stretches Pt–F antisymmetrically"}, {"frequency_cm-1": 591, "symmetry": "Eg", "relative_intensity": null, "raman_active": true, "kinetic_energy": "F 100%", "motion": "stretches Pt–F antisymmetrically"}, {"frequency_cm-1": 610, "symmetry": "A1g", "relative_intensity": null, "raman_active": true, "kinetic_energy": "F 100%", "motion": "stretches Pt–F symmetrically"}]}}, "ground_state": {"method": "r²SCAN", "program": "dft", "energy_above_hull_meV_per_atom": 9, "magnetic_order": "none"}, "notes_on_the_results": {"notes": ["No line or strength counts as a value, since the structure is unstable.", "The Born charges, as means over directions and each element's atoms, are 3.53 for Pb, 3.24 for Pt and −1.13 for F. A line's dipole needn't follow from the mean Born charges, since their principal values run from 2.83 to 4.07 for Pt and from −2.04 to −0.39 for F.", "An imaginary frequency means that in r²SCAN the crystal would distort along that vibration. Moving the atoms along the vibration at 65i cm⁻¹ would lower the space group to R-3.", "The polar mode at 16 cm⁻¹ is so soft that a small error in the forces would move it far.", "The remaining notes are on the crystal's structure and ground state.", "The crystal lies 9 meV per atom above another structure of this formula, one from our own calculations in space group R-3."]}, "run_times": {"this_property": ["r²SCAN DFPT Γ-point phonons, permittivity and Born charges with their ground state (8 atoms, 175 k-points, further k-points of its own for the field's response): 25 s on 16 vCPUs (AMD EPYC)."]}}